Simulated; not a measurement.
{"formula": "Ag2MgTeS4", "space_group": "Imma", "property": "Bader charges", "method": {"name": "r²SCAN, with Bader's analysis of the density", "program": "our DFT code", "known_error": "In our tests on over 100 crystals, our DFT code's and VASP's mean charges of an element differed by 0.01 e in the median, and by about 0.3 e at most, in perchlorates, where our DFT code's match a calculation with all the electrons."}, "notes": ["Sites are numbered by element in the order of the structure's list, and are given only where an element's atoms differ by 0.05 e or more.", "A Bader charge is not an oxidation state: in a salt it's usually smaller, and in an alloy it also counts how the atoms share the space.", "Our own script averages the atoms' charges, and gives any maximum of the density on a bond between two like atoms of a non-metal or metalloid to those atoms.", "Electrons between the atoms, as in an electride, count as an atom's unless the density has a maximum there.", "The values leave out spin–orbit coupling.", "The remaining notes are on the crystal's structure and ground state.", "r²SCAN puts Cu's and Ag's filled d levels too high, so such a compound's gap is typically 0.6 to 1.1 eV too narrow, and can close."], "structure": {"cell": {"a": 7.596, "b": 7.722, "c": 10.786}, "sites": [["Ag", "4a", 0, 0, 0], ["Ag", "4c", 0.25, 0.25, 0.25], ["Mg", "4d", 0.25, 0.25, 0.75], ["Te", "4b", 0, 0, 0.5], ["S", "8h", 0, 0.0152, 0.7476], ["S", "8i", 0.2498, 0.25, 0.5068]], "relaxed_in": "r²SCAN", "starting_structure": "a calculated one from the Alexandria database"}, "values": {"mean_charges_e": {"Ag": 0.51, "Mg": 1.7, "Te": 1.17, "S": -0.97}, "charges_of_unlike_sites_e": {"S1": -1.09, "S2": -0.86}, "mean_basin_volumes_Å3": {"Ag": 18.1, "Mg": 5.8, "Te": 20.0, "S": 24.0}}, "ground_state": {"method": "r²SCAN", "program": "our DFT code", "energy_above_hull_meV_per_atom": 76, "magnetic_order": "none"}, "run_times": {"this_property": ["Our DFT code, r²SCAN single point with Bader charges (16 atoms, 300 k-points): 14 s on 16 vCPUs (AMD EPYC)."]}}